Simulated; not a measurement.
{"material": "amorphous Sn₅₂In₂₆Ga₂₂ oxide", "family": "amorphous oxide semiconductors", "design": {"base": "Sn", "second": "Ga", "second_percent": 22, "third": "In", "third_percent": 26, "fourth": null, "fourth_percent": 0}, "nominal_atomic_percent": {"Ga": 7.97, "In": 9.42, "O": 63.77, "Sn": 18.84}, "method": "One cell of this glass, which learned potentials quenched from the melt and DFT then relaxed. One cell's values scatter about the glass's. Springs kept the hot anions from pairing. So fast a quench leaves more disorder than a real glass has, and the composition may really crystallise or unmix. VASP then calculated the cells in r²SCAN+rVV10 at one k-point, without spin. A cell counts as relaxed if no force is over 0.15 eV/Å. A learned potential proposes how the ions follow a strain or a field, and directions in which it slides are pinned. That can leave one cell's modulus a fifth too high. The moduli are Voigt's averages, an upper bound. Neighbours are counted within 1.32 times the cation's usual distance to its three nearest anions, and their means are over the cations. The mean bond length averages each kind of bond's median. The formation energy is from the elements' crystals and molecules, whose runs had their own cutoff and k-meshes, with no correction. The electrons' responses are plain r²SCAN's. ε∞ is from our DFT code, by perturbation theory on a 3×3×3 mesh, with the cells as VASP had relaxed them. The ions' part of κ is VASP's, with Born charges from a finite field at one k-point. The spectrum is VASP's, of independent electrons on a 3×3×3 mesh, with the empty bands raised by HSE06's shift. Tauc's line is fitted where α is 30,000 to 200,000 per cm, and no gap is given where it ends well below the cells' lowest transitions. The index is at 633 nm, from our DFT code's ε∞, with that spectrum's dispersion.", "check_against_measurements": {"summary": "Against measurements on dense films and bulk glasses of oxides and oxynitrides, this method's mean error, and its root-mean-square error in a change, were: density 1% low and 5% (45 cases); Young's modulus 18% low and 21% (29 cases); index 1% high and 3% (34 cases); dielectric constant κ 3% low and 37% (76 cases); Tauc gap 13% low and 23% (31 cases, and 1 with no value). Over amorphous materials of all sorts, they were 1% high and 2% for 50 bond lengths, and 1% high and 13% for 53 coordination numbers. No formation energy or thermal conductivity was compared. Those cases had ε∞ from VASP's finite field at one k-point, so the index and κ with our DFT code's ε∞ haven't been compared with measurements.", "properties": {"density": {"bar": "met", "least_change_taken_as_resolved": "12%"}, "Young's modulus": {"bar": "missed, with an error in a change of 21% (23% among films), against a bar of 11% and 64% for predicting no change", "least_change_taken_as_resolved": "26%"}, "refractive index": {"bar": "missed, with an error in a change of 4.1% among films, against a bar of 3.5% and 19% for predicting no change", "least_change_taken_as_resolved": "7%"}, "dielectric constant κ": {"bar": "missed, with an error in a change of 37% (45% among films), against a bar of 15% and 90% for predicting no change", "least_change_taken_as_resolved": "57%"}, "mean bond length": {"bar": "missed, with an error in a change of 2.7% among films, against a bar of 2% and 22% for predicting no change", "least_change_taken_as_resolved": "4%"}, "mean coordination number": {"bar": "missed, with an error in a change of 13% (15% among films), against a bar of 10% and 69% for predicting no change", "least_change_taken_as_resolved": "17%"}}}, "atoms_in_the_cell": {"Ga": 8, "In": 8, "O": 62, "Sn": 19}, "density_g_per_cm3": 6.314, "youngs_modulus_gpa": 120.529, "mean_coordination": 5.429, "mean_bond_length_angstrom": 2.058, "formation_energy_ev_per_atom": -1.803, "static_dielectric_constant": 13.646, "refractive_index": 2.084, "bulk_modulus_gpa": 108.579, "shear_modulus_gpa": 45.829, "electronic_dielectric_constant": 4.141, "hse06_gap_between_levels_at_gamma_ev": 2.327, "failures": [], "structure_from_the_learned_potential": {"cubic_cell_side_angstrom": 10.766, "positions_angstrom": {"Ga": [[5.578, 9.419, 5.993], [5.953, 6.518, 7.748], [8.464, 1.297, 2.082], [4.271, 3.612, 3.436], [6.679, 2.285, 4.507], [8.186, 8.644, 4.323], [7.17, 3.136, 10.613], [7.961, 9.157, 0.931]], "In": [[2.123, 9.915, 1.252], [5.469, 5.257, 1.321], [0.977, 10.102, 5.237], [10.058, 10.286, 9.919], [8.6, 0.037, 6.907], [5.369, 8.935, 2.211], [10.04, 3.553, 8.754], [1.834, 4.573, 0.798]], "O": [[1.534, 6.49, 1.633], [9.783, 6.647, 2.566], [5.343, 6.799, 2.859], [6.613, 6.939, 9.331], [10.219, 6.82, 5.93], [1.014, 2.669, 4.733], [7.711, 0.115, 8.724], [2.597, 3.742, 7.499], [9.887, 1.481, 3.245], [9.994, 8.966, 4.386], [3.438, 8.305, 1.735], [10.342, 0.678, 6.056], [1.828, 8.227, 4.073], [8.159, 4.043, 9.352], [6.26, 9.328, 0.248], [2.844, 0.415, 5.713], [5.029, 2.547, 7.907], [6.828, 5.276, 6.588], [0.185, 9.207, 1.061], [8.918, 7.932, 10.697], [7.389, 9.688, 5.63], [7.837, 6.81, 4.68], [5.723, 4.294, 10.237], [1.645, 6.319, 7.35], [3.194, 2.183, 2.835], [4.077, 0.197, 10.081], [5.377, 3.165, 1.88], [1.51, 9.062, 7.071], [9.901, 3.865, 6.706], [7.435, 8.899, 2.669], [3.765, 8.41, 9.044], [0.392, 3.743, 2.041], [10.374, 1.491, 9.182], [9.324, 6.178, 8.175], [9.693, 9.243, 8.119], [3.257, 2.787, 10.528], [1.403, 1.212, 1.005], [4.273, 0.029, 1.982], [4.934, 10.263, 7.539], [8.762, 0.031, 0.759], [9.07, 4.283, 4.193], [7.986, 2.001, 5.766], [5.678, 7.609, 6.294], [1.012, 3.681, 9.803], [4.786, 9.478, 4.31], [3.885, 6.221, 4.925], [1.445, 5.601, 4.297], [3.507, 3.586, 5.14], [6.002, 4.141, 4.148], [9.988, 5.454, 0.208], [8.441, 2.98, 1.232], [5.064, 1.53, 5.062], [0.922, 7.383, 9.599], [4.287, 5.712, 7.877], [2.447, 1.209, 8.056], [3.51, 4.963, 2.305], [7.554, 5.526, 1.138], [6.291, 1.52, 10.633], [1.771, 0.03, 3.333], [6.976, 1.196, 3.078], [1.513, 10.324, 9.832], [3.285, 5.414, 10.276]], "Sn": [[2.481, 5.095, 5.956], [4.527, 1.67, 0.869], [5.92, 6.109, 4.797], [3.609, 2.115, 6.57], [2.891, 10.03, 8.309], [5.93, 10.602, 9.431], [8.238, 6.052, 9.965], [0.164, 7.166, 4.1], [2.786, 6.768, 8.945], [4.156, 3.951, 8.993], [9.272, 4.664, 2.106], [1.543, 1.713, 9.804], [3.763, 0.417, 3.924], [10.732, 7.294, 0.717], [9.854, 2.468, 5.132], [0.028, 7.639, 7.738], [8.77, 5.432, 6.09], [1.081, 1.989, 2.854], [3.018, 6.828, 3.109]]}}, "structure_relaxed_by_dft": {"cubic_cell_side_angstrom": 10.75, "positions_angstrom": {"Ga": [[5.566, 9.42, 5.985], [5.947, 6.51, 7.743], [8.452, 1.291, 2.087], [4.276, 3.608, 3.426], [6.673, 2.292, 4.511], [8.174, 8.64, 4.323], [7.159, 3.137, 10.605], [7.957, 9.144, 0.925]], "In": [[2.116, 9.897, 1.25], [5.452, 5.269, 1.301], [0.973, 10.083, 5.234], [10.027, 10.273, 9.883], [8.59, 0.062, 6.906], [5.363, 8.921, 2.209], [10.035, 3.569, 8.746], [1.841, 4.562, 0.801]], "O": [[1.534, 6.482, 1.633], [9.759, 6.64, 2.551], [5.34, 6.79, 2.866], [6.603, 6.944, 9.33], [10.197, 6.817, 5.905], [1.032, 2.695, 4.733], [7.708, 0.1, 8.73], [2.586, 3.718, 7.49], [9.876, 1.483, 3.262], [9.986, 8.97, 4.365], [3.433, 8.29, 1.728], [10.343, 0.686, 6.059], [1.836, 8.217, 4.075], [8.148, 4.038, 9.33], [6.247, 9.311, 0.246], [2.832, 0.404, 5.711], [5.028, 2.523, 7.912], [6.816, 5.256, 6.582], [0.182, 9.19, 1.088], [8.914, 7.923, 10.661], [7.38, 9.694, 5.629], [7.813, 6.804, 4.678], [5.716, 4.3, 10.208], [1.629, 6.288, 7.327], [3.192, 2.178, 2.824], [4.056, 0.19, 10.078], [5.383, 3.175, 1.865], [1.521, 9.028, 7.06], [9.908, 3.875, 6.694], [7.424, 8.889, 2.663], [3.762, 8.387, 9.023], [0.39, 3.739, 2.04], [10.349, 1.499, 9.157], [9.304, 6.176, 8.152], [9.68, 9.231, 8.081], [3.257, 2.785, 10.517], [1.4, 1.212, 1.0], [4.28, 0.029, 1.986], [4.919, 10.266, 7.533], [8.761, 0.038, 0.755], [9.051, 4.272, 4.19], [7.984, 1.999, 5.776], [5.656, 7.603, 6.287], [1.024, 3.685, 9.786], [4.764, 9.449, 4.301], [3.855, 6.195, 4.924], [1.414, 5.58, 4.272], [3.526, 3.571, 5.142], [6.007, 4.136, 4.148], [9.981, 5.441, 0.199], [8.442, 2.974, 1.232], [5.064, 1.505, 5.068], [0.924, 7.371, 9.58], [4.282, 5.694, 7.859], [2.444, 1.202, 8.049], [3.508, 4.96, 2.301], [7.54, 5.504, 1.131], [6.281, 1.513, 10.618], [1.763, 0.03, 3.329], [6.953, 1.192, 3.078], [1.494, 10.298, 9.816], [3.284, 5.418, 10.265]], "Sn": [[2.436, 5.05, 5.923], [4.522, 1.668, 0.873], [5.895, 6.098, 4.8], [3.614, 2.095, 6.569], [2.879, 10.008, 8.303], [5.915, 10.588, 9.421], [8.228, 6.043, 9.947], [0.16, 7.165, 4.078], [2.781, 6.747, 8.91], [4.15, 3.943, 8.979], [9.258, 4.659, 2.104], [1.537, 1.711, 9.789], [3.754, 0.413, 3.921], [10.723, 7.285, 0.708], [9.857, 2.47, 5.142], [0.027, 7.621, 7.716], [8.755, 5.426, 6.07], [1.079, 1.988, 2.853], [3.014, 6.823, 3.107]]}}, "run_times": ["r²SCAN response to a field in our DFT code, 4 runs (97 to 102 atoms): 28 to 30 s each on one H100."]}